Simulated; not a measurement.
{"formula": "LaPtCuSn2", "space_group": "P4/nmm", "property": "optical response and colour of a metal", "method": {"name": "r²SCAN", "program": "dft", "known_error": "In our tests on 21 metals, its reflectance near 633 nm missed the measured one by 4 percentage points in the median, but by 19 to 28 in copper, TiN and AuAl₂, and in an earlier test by 38 in VN."}, "notes": ["The spectrum is that of independent particles, without local fields or spin–orbit coupling. The free electrons' damping isn't calculated, but taken as 0.1 eV. The transitions between bands are smeared by 0.1 eV, and their lifetimes, which would smooth peaks and dips, are left out.", "A reflectance is a flat surface's at normal incidence, and the colour is that of its mirror reflection in daylight. They and ε are means over polarisations. The film is free-standing and has that mean ε, and the sunlight is AM1.5G. The sphere is far smaller than the wavelength, and a value for a range is a mean over photon energy.", "r²SCAN puts the filled d bands of Cu too high, so any transitions from them begin too low, in a true metal by some tenths of an eV. r²SCAN misplaces the f levels of La, so the transitions from or to them are unreliable.", "The lowest plasmon is taken as the first energy at which ε₁ rises through zero with an ε₂ under 2, or under 5 if that zero is sharp. The strongest peak of energy loss can lie far higher. Over 8 eV ε₁ often grazes zero, so the plasmon can be many eV wide, and another zero could have counted. Its energy hasn't been tested against measurement."], "structure": {"origin_choice": 2, "cell": {"a": 4.522, "c": 10.839}, "sites": [["La", "2c", 0.25, 0.25, 0.2395], ["Pt", "2c", 0.25, 0.25, 0.633], ["Cu", "2a", 0.75, 0.25, 0], ["Sn", "2b", 0.75, 0.25, 0.5], ["Sn", "2c", 0.25, 0.25, 0.8769]], "relaxed_in": "r²SCAN", "starting_structure": "a calculated one from the Open Quantum Materials Database"}, "values": {"unscreened_plasma_energy_of_free_electrons_eV": 4.97, "least_unscreened_plasma_energy_over_polarisations_eV": 4.14, "polarisation_of_plasmon_and_onset": "across c", "lowest_plasmon_eV": 12.96, "interband_onset_eV": null, "reflectance_percent": {"450 nm": 45, "550 nm": 49, "633 nm": 49, "650 nm": 49}, "permittivity_at_633_nm": {"ε1": 1.3, "ε2": 17}, "interband_ε2": {"0.5 eV": 37, "0.75 eV": 24, "1 eV": 17, "1.25 eV": 15, "1.5 eV": 15, "2 eV": 16, "3 eV": 11, "5 eV": 7.8}, "colour_CIELAB": {"L*": 75, "a*": 1, "b*": 4, "C*": 4}, "sunlight_absorbed_by_an_opaque_piece_percent": 44, "daylight_through_a_10_nm_film_percent": 30, "width_of_hyperbolic_range_eV": 0.0, "absorption_of_a_small_sphere_in_water_um2_per_um3": {"400 to 700 nm": 18, "700 to 1350 nm": 8.1}, "mean_interband_ε2_from_800_to_2500_nm": 19}, "ground_state": {"method": "r²SCAN", "program": "dft", "energy_above_hull_meV_per_atom": 1, "magnetic_order": "none"}, "notes_on_the_results": {"notes": ["The free electrons' plasma energy is 4.97 eV (5.3 across c and 4.1 along c). The plasmon is given for light polarised across c, where the crystal conducts best. That polarisation's ε₁ first rises through zero at 1.50 eV, but with an ε₂ of 16 that is too damped to count as a plasmon. The lowest zero that is sharp, or has little loss, is the plasmon at 12.96 eV.", "For light polarised across c, the ε₂ of the transitions between bands is already over 1 at 0.3 eV, the lowest energy that is looked at, so no onset is given. A clear window, in which it stays under 1 just above the plasmon, is looked for only where the plasmon lies under 5 eV.", "At 633 nm, depending on the polarisation, it reflects 50% across c and 48% along c, a contrast of 3 points by the unrounded values.", "The absorption of a small sphere of it in water has no strong, clear peak between 0.5 and 5 eV, but rises to 58 μm² per μm³ by 5 eV. The sphere's plasmon needs ε₁ near −3.5 and a small ε₂.", "From 2.09 eV to 2.99 eV, ε₁ is negative for one polarisation and positive for another, and that is the widest of several such stretches. But to count as hyperbolic it has to be larger in size than ε₂ in both, and no such range is 0.05 eV wide. Within that stretch it comes nearest at 2.30 eV, where ε is −1.9 + 14i across c and 1.5 + 11i along c."]}, "run_times": {"this_property": ["r²SCAN single point with independent-particle optics (10 atoms, 256 k-points, 128-point k-mesh for the optics, 175 bands, k·p interpolation between the k-points): 3.5 min on 4 vCPUs (Intel Xeon)."]}}